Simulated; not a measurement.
{"material": "amorphous SiO₂/largely crystalline HfO₂ with an oxide layer of Y, at 10.9×10¹⁴ cations/cm²", "family": "thinner and thicker dipole layers between amorphous silica and largely crystalline hafnia", "design": {"dopant": "Y", "codopant": null, "share": 50, "cations": 12}, "added_cations_1e14_per_cm2": {"Y": 10.88}, "method": "Learned potentials made this structure. NEP89 quenched the two films, and PET-MAD relaxed them, and then, with every mass set to 25 u, melted the middle of the stack at 5000 K, held it at 3200 K for 4.5 ps, cooled it to 1400 K in 9 ps and then to 100 K, and relaxed it. r²SCAN at 500 eV (PAW, Γ point, dipole correction) then relaxed it for up to 12 steps, towards 0.12 eV/Å. Atoms tagged 0 stayed where the potentials put them, and those tagged 2 moved as one body. The undoped stacks' and crystalline oxides' values were calculated beforehand in the DFT code, with the same PAW files. A threshold shift is the vacuum step of a blank, which is the same stack with a layer of HfO₂, less this stack's. The blank's layer has as many cations as this one. What HSE06 adds to the blank is taken from a blank with eight. No cell was tested for whether bonds still join the silica to the hafnia.", "check_against_measurements": "At this dose the method failed its check. With La, Al and Y, mean shifts from the blank were 0.37 V off, where predicting no shift gives 0.29, though the three came out in the measured order. From the stack with no layer, which wasn't the check's zero, they were 0.20 V off. The measured values were interpolated or scaled from other doses, and the other elements and quantities are unchecked at this one. Measured with Y alone, in other stacks: −0.14 V for 0.1 nm of its oxide, and −0.22 V for 0.7 nm (Zheng et al., IEEE Transactions on Electron Devices, 2022).", "limits": "There is no silicon channel, gate metal or fixed charge, and the layer was put at the interface by hand. The potentials have no explicit long-range electrostatics. PET-MAD's energies favour large dipoles more than r²SCAN's do, so it probably exaggerates differences between layers. The slab's free faces can set its gap. The melt's height is fixed by an assumed volume for each oxide, which the added thickness mostly repeats.", "note": "This is one small glass. Its step scatters from glass to glass by 0.6 to 1.2 V, depending on the layer, so only the mean of many is a prediction. A state's shares are as the DFT code divides it among the atoms, and another division would give other shares.", "zero_of_the_shifts": "The blank only adds HfO₂ to HfO₂, which should shift nothing, yet its vacuum step lies 0.41 ± 0.05 V from that of the stack with no layer, for an unknown cause. So the zero of these shifts is unsure by about that much, and those from the blank were mostly more negative than the measured ones.", "threshold_shift_of_all_cells_V": {"mean": -0.667, "standard_error": 0.079, "cells": 128, "mean_from_the_stack_with_no_layer": -0.257}, "r2SCAN": {"vacuum_step_hafnia_less_silica_eV": 0.101, "slab_gap_eV": 3.877, "highest_filled_state_shares": {"Si": 0.0, "O": 0.95, "Hf": 0.04, "Y": 0.0}, "lowest_empty_state_shares": {"Si": 0.21, "O": 0.69, "Hf": 0.01, "Y": 0.09}, "threshold_shift_V": -1.617, "largest_force_left_eV_per_angstrom": 0.082, "dopants": {"Y": {"effective_coordination_number": 5.42, "oxygen_bond_angstrom": 2.269, "share_of_its_oxygens_on_Si": 0.41, "share_of_its_oxygens_on_Hf": 0.46}}, "Si_O_Si_bridges": 41, "oxygens_on_one_Si": 14, "O_O_bonds": 0}, "structure_from_the_learned_potentials": {"cell_angstrom": [10.5, 10.5, 31.0], "elements": "Si Si O O O Si O Si Si O O Si O O Si O O O O O O Si O O Si Si Si Si O O O Si O O O O Si O Si O O O O O Si O O O Si O O Si O Si O O Si O O O Si O Si O O O O O Si O Si O Hf O Hf O O O O O O O O O Hf Hf Hf Hf O O O O O O O Hf Hf Hf O O O O O Hf Hf O O O O Hf O Hf O O O Hf O Hf Hf O Hf O O Hf O O O O Hf Hf Hf O Hf O O O O O Hf O Hf O O O Y Y O O O O Y O Y O Y O Y Y O Y Y O Y O Y O O O O O Y O O O", "tags": "110100111011100001001011010000100110001000000011011111000101111100111011111111111121212121222112112221222221222212122122121212212121112121111222111111111111111111111111111111", "positions_angstrom": [[5.898, 1.757, 16.592], [5.731, 7.513, 9.655], [6.332, 1.3, 5.336], [6.129, 2.763, 15.318], [5.314, 8.679, 8.543], [4.929, 1.329, 6.19], [4.627, 1.496, 11.91], [9.666, 3.488, 9.913], [1.374, 9.968, 13.335], [9.841, 3.925, 7.063], [7.222, 4.652, 13.798], [9.529, 6.858, 15.971], [0.65, 3.195, 12.982], [1.359, 10.039, 5.582], [8.41, 9.022, 7.53], [3.289, 8.158, 5.763], [5.456, 6.79, 6.559], [10.078, 4.824, 10.766], [3.045, 9.826, 7.775], [9.927, 9.384, 7.101], [4.488, 6.585, 10.161], [8.284, 3.799, 7.524], [1.989, 1.636, 11.137], [1.845, 10.201, 14.86], [10.483, 0.13, 6.228], [9.917, 7.991, 12.051], [7.74, 1.018, 6.11], [6.879, 6.454, 7.254], [4.402, 2.863, 6.27], [0.426, 1.409, 7.098], [0.372, 0.711, 12.947], [3.821, 6.833, 6.542], [3.861, 0.31, 5.499], [8.841, 2.862, 14.604], [6.977, 2.157, 12.868], [8.003, 7.577, 6.925], [0.567, 2.962, 7.489], [3.082, 6.84, 8.02], [0.578, 2.001, 11.921], [7.867, 2.301, 7.097], [8.279, 9.181, 9.122], [9.19, 0.723, 5.356], [6.716, 6.516, 8.873], [3.444, 5.372, 5.915], [4.472, 10.071, 8.549], [1.948, 3.514, 6.915], [6.929, 0.289, 10.977], [3.921, 10.454, 10.037], [2.856, 9.693, 6.145], [5.552, 5.85, 17.053], [9.706, 2.269, 11.026], [3.414, 5.804, 9.202], [6.534, 8.221, 10.864], [6.139, 0.895, 12.298], [8.104, 3.951, 9.116], [0.556, 2.949, 9.107], [3.469, 4.04, 6.865], [0.634, 8.613, 12.97], [7.447, 10.14, 6.892], [10.423, 8.186, 15.702], [7.273, 3.071, 14.186], [2.829, 10.125, 12.51], [0.862, 5.886, 11.022], [1.186, 5.759, 12.583], [3.98, 4.497, 8.37], [5.157, 0.792, 7.723], [2.089, 5.48, 10.058], [8.966, 9.226, 11.592], [3.334, 0.714, 11.334], [7.414, 4.981, 6.829], [7.684, 9.384, 10.628], [0.219, 7.353, 10.747], [7.637, 6.373, 21.527], [0.622, 2.536, 20.142], [5.963, 9.068, 20.16], [2.368, 5.31, 21.74], [7.684, 10.307, 19.906], [7.678, 5.122, 19.714], [2.431, 0.025, 21.767], [9.479, 9.368, 18.214], [5.912, 2.53, 21.959], [9.342, 2.594, 21.984], [2.388, 9.545, 25.656], [9.427, 7.821, 21.993], [2.385, 2.861, 24.13], [2.376, 3.794, 20.306], [5.885, 8.11, 24.136], [9.465, 9.088, 20.304], [4.136, 6.706, 23.65], [7.768, 7.758, 20.037], [9.387, 9.541, 25.66], [7.635, 9.228, 23.843], [2.385, 1.485, 25.602], [7.917, 6.957, 15.763], [9.409, 0.047, 21.75], [4.138, 0.195, 25.227], [2.351, 9.078, 20.316], [0.564, 9.462, 17.079], [2.386, 6.735, 25.605], [0.636, 9.228, 23.84], [0.639, 6.707, 23.649], [0.685, 5.042, 19.796], [0.636, 3.978, 23.837], [5.886, 2.862, 24.13], [7.637, 0.194, 25.228], [2.383, 4.293, 25.657], [7.634, 6.708, 23.649], [9.547, 3.347, 18.14], [4.135, 1.457, 23.646], [7.636, 5.445, 25.229], [0.638, 1.456, 23.644], [9.386, 2.86, 24.13], [7.798, 2.403, 19.925], [5.887, 4.289, 25.659], [5.861, 7.843, 21.85], [4.135, 5.445, 25.231], [7.637, 1.456, 23.646], [4.13, 6.386, 21.454], [0.637, 5.444, 25.228], [9.386, 6.732, 25.603], [0.661, 1.186, 21.575], [4.136, 3.979, 23.842], [5.891, 5.328, 21.655], [9.386, 8.11, 24.134], [9.396, 5.299, 21.649], [4.139, 9.231, 23.839], [9.386, 1.48, 25.599], [4.144, 5.06, 14.723], [2.387, 8.111, 24.133], [4.192, 1.109, 21.614], [0.637, 0.195, 25.226], [4.03, 5.012, 19.815], [0.638, 6.429, 21.498], [2.383, 2.581, 22.029], [5.885, 9.539, 25.664], [0.675, 7.823, 20.024], [9.387, 4.291, 25.657], [0.704, 10.362, 19.936], [7.647, 1.177, 21.554], [5.909, 0.019, 21.705], [9.401, 3.795, 20.182], [5.887, 1.479, 25.597], [7.637, 3.979, 23.84], [5.883, 6.73, 25.605], [5.927, 6.283, 14.891], [0.377, 2.12, 15.012], [3.972, 2.356, 20.073], [7.221, 0.968, 16.9], [9.05, 6.894, 12.799], [5.28, 2.682, 17.801], [3.928, 4.307, 16.811], [2.43, 3.285, 18.216], [3.39, 1.231, 18.266], [2.494, 6.046, 16.884], [7.429, 6.726, 18.05], [10.284, 5.61, 15.19], [9.457, 4.862, 13.261], [0.644, 4.716, 17.532], [4.56, 0.815, 16.316], [8.822, 1.174, 18.204], [5.869, 3.744, 20.075], [4.152, 10.3, 19.83], [2.097, 5.609, 14.602], [2.411, 9.335, 17.94], [4.2, 9.933, 14.641], [4.479, 7.987, 15.343], [5.945, 8.398, 18.244], [9.643, 6.434, 17.547], [1.691, 3.678, 15.643], [2.387, 7.843, 21.981], [4.012, 7.602, 17.563], [3.955, 7.736, 19.911], [0.154, 0.857, 16.792], [5.878, 10.275, 13.407]]}, "structure_after_r2SCAN": {"cell_angstrom": [10.5, 10.5, 31.0], "elements": "Si Si O O O Si O Si Si O O Si O O Si O O O O O O Si O O Si Si Si Si O O O Si O O O O Si O Si O O O O O Si O O O Si O O Si O Si O O Si O O O Si O Si O O O O O Si O Si O Hf O Hf O O O O O O O O O Hf Hf Hf Hf O O O O O O O Hf Hf Hf O O O O O Hf Hf O O O O Hf O Hf O O O Hf O Hf Hf O Hf O O Hf O O O O Hf Hf Hf O Hf O O O O O Hf O Hf O O O Y Y O O O O Y O Y O Y O Y Y O Y Y O Y O Y O O O O O Y O O O", "tags": "110100111011100001001011010000100110001000000011011111000101111100111011111111111121212121222112112221222221222212122122121212212121112121111222111111111111111111111111111111", "positions_angstrom": [[6.071, 1.546, 16.537], [5.725, 7.51, 9.654], [6.332, 1.3, 5.336], [6.26, 2.611, 15.301], [5.314, 8.679, 8.543], [4.929, 1.329, 6.19], [4.644, 1.486, 11.893], [9.68, 3.489, 9.929], [1.428, 9.918, 13.286], [9.841, 3.925, 7.063], [7.307, 4.521, 13.745], [9.715, 6.625, 15.98], [0.757, 3.172, 13.022], [1.359, 10.039, 5.582], [8.41, 9.022, 7.53], [3.289, 8.158, 5.763], [5.456, 6.79, 6.559], [10.099, 4.828, 10.756], [3.045, 9.826, 7.775], [9.927, 9.384, 7.101], [4.482, 6.581, 10.161], [8.284, 3.799, 7.524], [2.024, 1.647, 11.119], [1.942, 10.108, 14.797], [10.483, 0.13, 6.228], [9.924, 7.952, 12.049], [7.74, 1.018, 6.11], [6.879, 6.454, 7.254], [4.402, 2.863, 6.27], [0.426, 1.409, 7.098], [0.436, 0.684, 12.924], [3.821, 6.833, 6.542], [3.861, 0.31, 5.499], [8.924, 2.734, 14.529], [7.024, 2.056, 12.822], [8.003, 7.577, 6.925], [0.567, 2.962, 7.489], [3.082, 6.84, 8.02], [0.637, 2.006, 11.942], [7.867, 2.301, 7.097], [8.279, 9.181, 9.122], [9.19, 0.723, 5.356], [6.716, 6.516, 8.873], [3.444, 5.372, 5.915], [4.472, 10.071, 8.549], [1.948, 3.514, 6.915], [6.918, 0.264, 10.916], [3.934, 10.448, 10.023], [2.856, 9.693, 6.145], [5.717, 5.622, 17.014], [9.745, 2.297, 11.07], [3.413, 5.801, 9.201], [6.532, 8.198, 10.862], [6.137, 0.838, 12.26], [8.104, 3.951, 9.116], [0.556, 2.949, 9.107], [3.469, 4.04, 6.865], [0.633, 8.596, 12.945], [7.447, 10.14, 6.892], [10.62, 7.947, 15.71], [7.359, 2.944, 14.139], [2.848, 10.068, 12.422], [0.888, 5.881, 11.024], [1.279, 5.725, 12.556], [3.98, 4.497, 8.37], [5.157, 0.792, 7.723], [2.077, 5.462, 10.014], [8.948, 9.176, 11.601], [3.353, 0.708, 11.317], [7.414, 4.981, 6.829], [7.681, 9.358, 10.63], [0.239, 7.341, 10.738], [7.828, 6.032, 21.489], [0.829, 2.222, 20.103], [6.147, 8.743, 20.145], [2.57, 4.97, 21.708], [7.861, 9.998, 19.872], [7.869, 4.811, 19.672], [2.632, -0.318, 21.743], [9.646, 9.073, 18.191], [6.111, 2.177, 21.908], [9.545, 2.245, 21.936], [2.591, 9.17, 25.618], [9.626, 7.472, 21.946], [2.589, 2.486, 24.093], [2.579, 3.469, 20.277], [6.088, 7.735, 24.098], [9.653, 8.757, 20.277], [4.339, 6.332, 23.612], [7.949, 7.447, 20.011], [9.591, 9.167, 25.623], [7.839, 8.854, 23.806], [2.588, 1.11, 25.565], [8.107, 6.71, 15.749], [9.612, -0.294, 21.698], [4.341, -0.179, 25.19], [2.552, 8.759, 20.303], [0.728, 9.232, 17.083], [2.59, 6.361, 25.568], [0.84, 8.854, 23.802], [0.842, 6.333, 23.611], [0.882, 4.733, 19.772], [0.839, 3.604, 23.8], [6.089, 2.487, 24.093], [7.84, -0.18, 25.191], [2.587, 3.919, 25.619], [7.838, 6.334, 23.612], [9.753, 3.042, 18.09], [4.338, 1.083, 23.609], [7.84, 5.07, 25.191], [0.842, 1.082, 23.607], [9.59, 2.486, 24.092], [7.996, 2.092, 19.887], [6.091, 3.915, 25.622], [6.05, 7.488, 21.812], [4.339, 5.07, 25.193], [7.841, 1.082, 23.608], [4.327, 6.051, 21.412], [0.84, 5.07, 25.19], [9.59, 6.357, 25.565], [0.862, 0.856, 21.531], [4.34, 3.604, 23.804], [6.083, 4.983, 21.619], [9.59, 7.736, 24.097], [9.59, 4.955, 21.611], [4.343, 8.857, 23.801], [9.59, 1.106, 25.561], [4.306, 4.837, 14.704], [2.591, 7.737, 24.095], [4.394, 0.776, 21.576], [0.84, -0.179, 25.189], [4.227, 4.7, 19.76], [0.836, 6.096, 21.463], [2.59, 2.232, 21.984], [6.089, 9.164, 25.627], [0.876, 7.509, 19.991], [9.59, 3.917, 25.62], [0.917, 10.046, 19.879], [7.834, 0.843, 21.519], [6.105, -0.332, 21.686], [9.6, 3.467, 20.153], [6.091, 1.104, 25.56], [7.84, 3.604, 23.803], [6.087, 6.356, 25.568], [6.061, 6.105, 14.879], [0.414, 1.943, 15.057], [4.164, 2.042, 20.038], [7.398, 0.742, 16.792], [9.102, 6.819, 12.787], [5.486, 2.429, 17.786], [4.118, 4.075, 16.805], [2.627, 2.997, 18.174], [3.578, 0.947, 18.237], [2.67, 5.78, 16.831], [7.605, 6.43, 18.029], [10.448, 5.392, 15.163], [9.529, 4.781, 13.273], [0.843, 4.458, 17.535], [4.723, 0.615, 16.259], [8.953, 0.871, 18.181], [6.067, 3.42, 20.033], [4.352, 9.988, 19.799], [2.238, 5.255, 14.545], [2.619, 9.113, 17.853], [4.273, 9.742, 14.621], [4.665, 7.823, 15.319], [6.139, 8.114, 18.207], [9.826, 6.166, 17.542], [1.824, 3.403, 15.64], [2.591, 7.495, 21.936], [4.187, 7.367, 17.525], [4.152, 7.426, 19.865], [0.237, 0.593, 16.747], [5.869, 10.178, 13.319]]}, "run_times": ["melt and quench of 2 cells with the learned potential PET-MAD, 64 runs (174 atoms): 2,222 to 5,512 s each on 4 vCPUs (AMD EPYC, Intel Xeon).", "r²SCAN relaxation, 128 runs (174 atoms): 111 to 937 s each on 16 vCPUs (AMD EPYC, Intel Xeon).", "HSE06 single point, 4 runs (174 atoms): 446 to 554 s each on 16 vCPUs (AMD EPYC)."]}